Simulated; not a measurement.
{"formula": "CaBi2O(PO4)2", "space_group": "Pnma", "property": "relaxed structure and formation energy", "method": {"name": "r²SCAN", "program": "dft", "known_error": "On oxides and halides in our tests, it missed measured formation enthalpies by 0.07 eV per atom and volumes by 1% on average. Its competing phases and elements may have used any of our builds. Put on one zero, their energies agreed within 0.13 meV per atom in nine of ten, but about one magnetic run in fifty ended in another state."}, "notes": ["The values with spin–orbit coupling rest on a further run, with no atom moved. All the others leave it out. In our tests on four compounds of Pb, formation energies lay 0.12 eV per atom below measured enthalpies on average without the coupling, and 0.03 below with it.", "The hull is built from a list of measured and predicted phases of these elements, in the same method. Most of those were relaxed by a learned potential and then loosely by DFT, which in a few left the potential's cell as it was.", "Without spin–orbit coupling, which lowers free atoms of Tl, Pb, Bi and Po, the cohesive energy is too high.", "A label such as Bi1 counts that element's sites, in the structure's order.", "The formation energy is relative to fcc Ca, rhombohedral Bi, black P (measured enthalpies usually start from red P or else from white P, which lies higher) and O₂ molecules.", "Our list of phases has no other structure of this formula, so none was compared.", "The relaxed crystal is itself among the listed phases, one from the Materials Project.", "With spin–orbit coupling a gap in r²SCAN is usually too narrow, so it needn't be nearer the real one than the gap without."], "caution": "Some of these results are doubtful; see the notes after them.", "structure": {"cell": {"a": 15.967, "b": 7.074, "c": 7.006}, "sites": [["Ca", "4c", 0.2208, 0.25, 0.0738], ["Bi", "4a", 0, 0, 0], ["Bi", "4c", 0.1156, 0.25, 0.592], ["P", "4c", 0.3056, 0.25, 0.5775], ["P", "4c", 0.4167, 0.25, 0.0896], ["O", "4c", 0.0811, 0.25, 0.8887], ["O", "4c", 0.243, 0.25, 0.7483], ["O", "4c", 0.2497, 0.25, 0.3992], ["O", "4c", 0.4678, 0.25, 0.9061], ["O", "4c", 0.4807, 0.25, 0.2628], ["O", "8d", 0.1414, 0.5677, 0.0877], ["O", "8d", 0.141, 0.577, 0.6046]], "relaxed_in": "r²SCAN", "before_relaxation": {"source": "a calculated one from the Materials Project", "space_group": "Pnma", "cell": {"a": 16.028, "b": 7.145, "c": 7.245}, "sites": [["Ca", "4c", 0.2229, 0.25, 0.0897], ["Bi", "4a", 0, 0, 0], ["Bi", "4c", 0.1182, 0.25, 0.6029], ["P", "4c", 0.3079, 0.25, 0.5995], ["P", "4c", 0.417, 0.25, 0.1046], ["O", "4c", 0.0796, 0.25, 0.8912], ["O", "4c", 0.2454, 0.25, 0.7671], ["O", "4c", 0.2519, 0.25, 0.424], ["O", "4c", 0.4708, 0.25, 0.931], ["O", "4c", 0.478, 0.25, 0.2784], ["O", "8d", 0.1392, 0.5668, 0.109], ["O", "8d", 0.1422, 0.5782, 0.6162]]}}, "values": {"formation_energy_eV_per_atom": -2.269, "energy_above_hull_meV_per_atom": 70, "cohesive_energy_eV_per_atom": 5.05, "band_gap_eV": 3.07, "gap_is_direct": false, "least_direct_gap_eV": 3.11, "density_g_per_cm3": 5.57, "volume_Å3_per_atom": 14.13, "magnetic_order": "none", "formation_energy_with_spin_orbit_eV_per_atom": -2.195, "band_gap_with_spin_orbit_eV": 2.58, "least_direct_gap_with_spin_orbit_eV": 2.61, "dimensions_of_bonding": 3, "is_polar": false, "nearest_neighbours_Å": {"P–O": 1.52, "Bi–O": 2.15, "Ca–O": 2.31}, "neighbours": {"Ca": "7 O at 2.31 to 2.58 Å", "Bi1": "6 O (2 at 2.33, 2 at 2.39 and 2 at 2.45 Å) [BiO₆ octahedron, angles 73 to 107°]", "Bi2": "6 O at 2.15 to 2.53 Å", "P1 and P2": "4 O at 1.52 to 1.59 Å", "O1": "3 Bi (1 at 2.15 and 2 at 2.33 Å) and 1 Ca at 2.58 Å", "O2, O3, O6 and O7": "1 P at 1.54 to 1.56 Å, 1 Ca at 2.31 to 2.58 Å and 1 Bi at 2.31 to 2.53 Å", "O4": "1 P at 1.52 Å and 1 Bi at 2.36 Å (P–O–Bi 122°)", "O5": "1 P at 1.59 Å and 2 Bi at 2.45 Å"}, "shortest_distances_of_other_pairs_Å": {"Bi–Bi": 3.54, "Ca–Bi": 3.77}, "lowest_mixture_of_other_formulas": [{"formula": "CaBi6O4(PO4)4", "space_group": "P-1", "share_of_atoms": 0.554, "formation_energy_eV_per_atom": -2.101, "structure_is_from": "the Materials Project"}, {"formula": "Ca3(PO4)2", "space_group": "R3", "share_of_atoms": 0.232, "formation_energy_eV_per_atom": -3.138, "structure_is_from": "the Materials Project"}, {"formula": "BiPO4", "space_group": "P2_1/c", "share_of_atoms": 0.214, "formation_energy_eV_per_atom": -2.089, "structure_is_from": "the Materials Project"}], "energy_above_that_mixture_meV_per_atom": 70}, "notes_on_the_results": {"notes": ["DFT reaches this structure both by itself and after a learned potential has taken the relaxation's first steps. No distortion of lower symmetry was looked for, except any that an order of spins or orbitals brings, so the crystal may be unstable against one.", "Through its 7 O, Ca shares edges with 3 Bi and 1 P, and corners with 3 Bi and 4 P. Through its 6 O, Bi1 shares edges with 2 Ca and 2 Bi, and corners with 2 Bi (Bi–O–Bi 118°) and 4 P. Through its 6 O, Bi2 shares edges with 1 Ca and 1 P, and corners with 3 Ca, 2 Bi (Bi–O–Bi 118°) and 3 P. Through its 4 O, P1 shares an edge with 1 Bi, and corners with 4 Ca and 2 Bi. Through its 4 O, P2 shares an edge with 1 Ca, and corners with 5 Bi.", "No moments survive from a start with parallel spins.", "The band gap is indirect, from Γ to the zone-boundary point k = (0.5, 0, 0.5). The least direct gap lies at the zone-boundary point k = (0.5, 0, 0.5). Here k is in the reciprocal axes of the conventional cell.", "Its band edges weren't searched for again with spin–orbit coupling, so its gap with that may be too wide.", "Without spin–orbit coupling, a wide gap in r²SCAN of an oxide of Bi is typically within about 10% of the measured edge of absorption."]}, "run_times": {"relaxation_and_ground_state": ["The learned potential PET-MAD, first guess at the structure, which DFT may not use (56 atoms): 13 s on 4 vCPUs (Intel Xeon).", "r²SCAN single point, 3 runs (56 atoms): from 14 s (18 k-points, spin-polarised) to 39 s (60 k-points) on 16 vCPUs, summing to 67 s.", "r²SCAN single point (56 atoms, 8 k-points): 18 s on 4 vCPUs (Intel Xeon).", "r²SCAN relaxation, 2 runs (56 atoms): 13 s (8 k-points, 8 steps) and 27 s (18 k-points, 6 steps) on 16 vCPUs.", "r²SCAN single point with band energies, 2 runs (56 atoms, 18 k-points): 22 s (bands at 37 k-points) and 36 s (bands at 18 k-points) on 16 vCPUs.", "r²SCAN+SOC single point with band energies (56 atoms, 8 k-points, bands at 11 k-points): 58 s on 16 vCPUs (Intel Xeon).", "Together these used 62 vCPU-minutes."]}}